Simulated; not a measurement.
{"subject": "Diffusion of Ta in place of Rh, with one Rh vacancy, along the Σ3 (111)[1-10] symmetric tilt boundary of RhAl (CsCl type)", "series": ["Vacancies, alone or with a guest, diffusing along the Σ3 (111)[1-10] symmetric tilt boundary of RhAl (CsCl type), in which the moving element changes", "Diffusion of Ta in place of Rh, with one Rh vacancy, along grain boundaries of RhAl (CsCl type), in which the boundary changes"], "method": "Plane-wave PAW r²SCAN, at a cutoff of 450 eV, with no spin–orbit coupling, zero-point energy, tunnelling or entropy. The periodic cell has 112 sites and one defect, 8.4 Å from its images. Its size is fixed, as are the atoms at its second boundary, 12.4 Å away. The perfect crystal's cell has 128 sites, and meshes that are about as dense. The perfect crystal's lowest form was also relaxed in r²SCAN in a cell of 432 sites. That changes its lowest energy by -0.13 eV in r²SCAN, and the segregation energies count from there. PBEsol and RPBE take r²SCAN's change. The perfect crystal's barriers are still the smaller cell's. A learned potential proposed the defect's forms and the hops between them, some of several atoms at once, within about 4.5 Å of the boundary. An optimiser of ours then relaxed on r²SCAN's forces the forms that might be lowest, and the forms and saddles of the lowest routes, aiming at 0.03 eV/Å, on 6 k-points and with a Gaussian smearing of 0.25 eV. Those runs had no spin. Hops in which atoms pass from site to site in a ring round the cell, or that take an antisite about half its width from the rest of the defect, were left out. Each relaxed hop was traced from end to end, in steps that move no atom by more than about 1 Å, so a short one may have no points but its ends and its top. No frequencies were calculated. Each energy is a single point on 39 k-points, with a search for lower electronic states, extrapolated from a smearing of 0.15 eV. There the program solves a few k-points and interpolates to the rest, and the search's trials take a coarser mesh. The other methods are such single points on r²SCAN's deciding structures, on 39 k-points, scaled to their own volume of RhAl: PBEsol (360 eV, lengths × 0.9977) and RPBE (360 eV, lengths × 1.0142). Lengths, charges and moments are r²SCAN's. A route is a chain of hops that carries Ta on without end, at least partly along the named direction, and its migration barrier is its highest point over that defect's lowest form. A guest and its vacancy or extra atom travel together, within about half the cell's width, so routes on which they part are left out. Of the host's atoms only Rh was sent from site to site, so forms and routes with antisites weren't sought, though any that turned up count. They could raise or lower the barrier. Each migration barrier counts from the lowest state in its own cell, so where the boundary binds the mover it can have a higher one than the crystal and still carry more.", "known_errors": "In random cases without a gap, a second search, twice as hard and on another potential, changed the easiest direction's value by 0.03 eV on average (2% of the mean value), and by over 0.1 eV in 4 of 32, and the other direction's by 0.02 eV on average (1% of the mean value), and by over 0.1 eV in 3 of 32. In tests, mostly of metals' grain boundaries, a new search in a cell of about twice the area changed the easiest direction's value by 0.15 eV on average (8% of the mean value), and by over 0.1 eV in 7 of 12, and the other direction's by 0.13 eV on average (6% of the mean value), and by over 0.1 eV in 3 of 11. One ordered boundary or interface at 0 K isn't a real one, which is more disordered and has many routes. ", "lab_check": "Too few measurements could be compared to pass or fail our migration barriers in conducting compounds. The mean error of r²SCAN was 1.56 eV for 3 loosely measured activation energies of guests in films of TiN (205% of their size, with all of ours too high). Such measurements disagree widely, and a film may have open gaps between its grains.", "clean_boundary": {"method": "r²SCAN", "crystal": "CsCl type", "sigma": 3, "disorientation_deg": 60.0, "energy_J_m2": 1.667, "excess_volume_A": 0.4, "work_of_separation_J_m2": 3.26, "roomiest_hole_radius_A": 2.08, "roomiest_hole_radius_in_the_bulk_A": 1.67, "repeat_in_coincidence_cells": 1, "found_by": "A search of 989 trials on interatomic potentials, ranked by the learned PET-MAD, varied the grains' slide, the boundary's number of atoms and its repeat, at the crystal's composition. r²SCAN relaxed the lowest candidates, and this is the lowest of those that ended soundly, or the simplest that ties with it."}, "doubts": ["Some of these results are doubtful; see the notes after them."], "in_the_perfect_crystal": [{"defect": "Ta in place of Rh, with one Rh vacancy", "searched": {"PET-MAD": {"starts": 20, "forms": 4, "paths": 16}, "r²SCAN": {"forms": 3, "paths": 2}}, "forms": [{"form": "A", "Ta": {"neighbours_A": {"Al": [2.65, 2.65, 2.66, 2.66, 2.66, 2.66, 2.68, 2.68], "Rh": [2.94, 2.95, 2.99, 2.99, 3.03, 3.04]}, "next_atom_beyond_those_A": 4.19, "Voronoi_volume_A3": 14.2, "from_the_nearest_Rh_site_A": 0.06, "Bader_charge_e": -0.61, "moment_muB": 1.09}, "emptiest_Rh_site_before_it_was_emptied": {"neighbours_A": {"Al": [2.58, 2.58, 2.58, 2.58, 2.58, 2.58, 2.58, 2.58], "Rh": [2.98, 2.98, 2.98, 2.98, 2.98, 2.98]}, "next_atom_beyond_those_A": 4.21, "Voronoi_volume_A3": 13.2}, "nearest_atom_to_that_site_now_A": 2.43, "Ta_to_that_A": 4.15, "over_the_lowest_form_eV": {"r²SCAN": 0.0}}, {"form": "B", "Ta": {"neighbours_A": {"Al": [2.63, 2.63, 2.63, 2.64, 2.64, 2.64, 2.64, 2.64], "Rh": [2.95, 2.96, 2.96, 2.98, 2.98]}, "next_atom_beyond_those_A": 4.2, "Voronoi_volume_A3": 14.1, "from_the_nearest_Rh_site_A": 0.05, "Bader_charge_e": -1.42, "moment_muB": 0.97}, "emptiest_Rh_site_before_it_was_emptied": {"neighbours_A": {"Al": [2.58, 2.58, 2.58, 2.58, 2.58, 2.58, 2.58, 2.58], "Rh": [2.98, 2.98, 2.98, 2.98, 2.98, 2.98]}, "next_atom_beyond_those_A": 4.21, "Voronoi_volume_A3": 13.2}, "nearest_atom_to_that_site_now_A": 2.45, "Ta_to_that_A": 3.03, "over_the_lowest_form_eV": {"r²SCAN": 0.79}}], "main_hops": [{"hop": 1, "between_forms": ["B", "B"], "atoms_that_move_A": [["Ta", 3.08]], "Ta_at_the_top": {"neighbours_A": {"Al": [2.46, 2.46, 2.46, 2.46]}, "next_atom_beyond_those_A": 3.32, "Voronoi_volume_A3": 18.0, "Bader_charge_e": -0.7, "moment_muB": 0.57}, "top_over_its_two_ends_eV": {"r²SCAN": [2.12, 2.12]}, "top_over_the_lowest_form_eV": {"r²SCAN": 2.92}}, {"hop": 2, "between_forms": ["A", "B"], "atoms_that_move_A": [["Rh", 3.06]], "Rh_at_the_top": {"neighbours_A": {"Al": [2.33, 2.33, 2.33, 2.33]}, "next_atom_beyond_those_A": 3.25, "Voronoi_volume_A3": 17.0, "Bader_charge_e": -1.77, "moment_muB": 0.02}, "top_over_its_two_ends_eV": {"r²SCAN": [3.8, 3.01]}, "top_over_the_lowest_form_eV": {"r²SCAN": 3.8}}], "lowest_route_in_any_direction": {"hops_in_a_repeat": 5, "repeat_A": 2.98, "highest_hop": 2, "migration_barrier_eV": {"r²SCAN": 3.8, "PBEsol": 3.64, "RPBE": 3.29}}}], "at_the_boundary": [{"defect": "Ta in place of Rh, with one Rh vacancy", "searched": {"PET-MAD": {"starts": 47, "forms": 39, "paths": 88}, "r²SCAN": {"forms": 12, "paths": 9, "further_tops_looked_at": 8}}, "forms": [{"form": "A", "Ta": {"height_A": 1.13, "neighbours_A": {"Rh": [2.57, 2.71, 2.71, 2.97], "Al": [2.75, 2.82, 2.84, 2.84, 2.99, 2.99, 3.25, 3.25, 3.28]}, "next_atom_beyond_those_A": 3.4, "Voronoi_volume_A3": 16.5, "from_the_nearest_Rh_site_A": 0.82}, "emptiest_Rh_site_before_it_was_emptied": {"height_A": 1.93, "neighbours_A": {"Al": [2.53, 2.53, 2.53, 2.55, 2.55, 2.55, 2.55], "Rh": [2.99, 2.99, 2.99, 3.11, 3.11, 3.11]}, "next_atom_beyond_those_A": 3.87, "Voronoi_volume_A3": 14.4}, "nearest_atom_to_that_site_now_A": 1.9, "Ta_to_that_A": 4.29, "over_the_lowest_form_eV": {"r²SCAN": 0.0}}, {"form": "B", "Ta": {"height_A": 1.25, "neighbours_A": {"Rh": [2.46, 2.59, 2.65, 2.66, 2.69], "Al": [2.56, 2.84, 2.87, 2.91, 2.97]}, "next_atom_beyond_those_A": 3.32, "Voronoi_volume_A3": 15.6, "from_the_nearest_Rh_site_A": 2.43}, "antisites": ["Al on Rh, 5.2 Å from the empty site", "Ta on Al, 2.5 Å from the empty site"], "atoms_between_sites": ["Al", "Rh"], "element_of_the_empty_site": "Rh", "emptiest_Rh_site_before_it_was_emptied": {"height_A": 1.93, "neighbours_A": {"Al": [2.53, 2.53, 2.53, 2.55, 2.55, 2.55, 2.55], "Rh": [2.99, 2.99, 2.99, 3.11, 3.11, 3.11]}, "next_atom_beyond_those_A": 3.87, "Voronoi_volume_A3": 14.4}, "nearest_atom_to_that_site_now_A": 1.56, "Ta_to_that_A": 2.49, "host_atoms_well_off_their_sites": 3, "over_the_lowest_form_eV": {"r²SCAN": 1.95}}, {"form": "C", "Ta": {"height_A": 1.2, "neighbours_A": {"Rh": [2.51, 2.59, 2.7, 2.7, 2.8], "Al": [2.57, 2.83, 2.86, 2.98, 2.98]}, "next_atom_beyond_those_A": 3.88, "Voronoi_volume_A3": 17.9, "from_the_nearest_Rh_site_A": 2.44}, "antisites": ["Ta on Al, 2.5 Å from the empty site"], "atoms_between_sites": ["Al"], "element_of_the_empty_site": "Rh", "emptiest_Rh_site_before_it_was_emptied": {"height_A": 1.93, "neighbours_A": {"Al": [2.53, 2.53, 2.53, 2.55, 2.55, 2.55, 2.55], "Rh": [2.99, 2.99, 2.99, 3.11, 3.11, 3.11]}, "next_atom_beyond_those_A": 3.87, "Voronoi_volume_A3": 14.4}, "nearest_atom_to_that_site_now_A": 2.38, "Ta_to_that_A": 2.45, "host_atoms_well_off_their_sites": 1, "over_the_lowest_form_eV": {"r²SCAN": 2.07}}], "main_hops": [{"hop": 1, "between_forms": ["C", "A"], "atoms_that_move_A": [["Al", 3.0], ["Ta", 2.29]], "Ta_at_the_top": {"height_A": 1.13, "neighbours_A": {"Rh": [2.52, 2.56, 2.6, 3.06], "Al": [2.61, 2.78, 2.8, 2.84]}, "next_atom_beyond_those_A": 3.35, "Voronoi_volume_A3": 18.7}, "top_over_its_two_ends_eV": {"r²SCAN": [0.17, 2.24]}, "top_over_the_lowest_form_eV": {"r²SCAN": 2.24}}, {"hop": 2, "between_forms": ["C", "B"], "atoms_that_move_A": [["Al", 2.24], ["Rh", 2.02], ["Al", 0.97]], "Al_at_the_top": {"height_A": 0.11, "neighbours_A": {"Rh": [2.33, 2.38, 2.39, 2.77, 2.88], "Al": [2.6, 2.65, 2.81], "Ta": [2.78]}, "next_atom_beyond_those_A": 3.0, "Voronoi_volume_A3": 14.2}, "top_over_its_two_ends_eV": {"r²SCAN": [0.4, 0.52]}, "top_over_the_lowest_form_eV": {"r²SCAN": 2.47}}], "lowest_route_along_[1-10]": {"hops_in_a_repeat": 8, "repeat_A": {"[1-10]": 2.11, "[11-2]": 3.65}, "highest_hop": 2, "migration_barrier_eV": {"r²SCAN": 2.47, "PBEsol": 2.45, "RPBE": 2.07}}, "lowest_route_along_[11-2]": {"hops_in_a_repeat": 8, "repeat_A": {"[1-10]": 2.11, "[11-2]": 3.65}, "highest_hop": 2, "migration_barrier_eV": {"r²SCAN": 2.47, "PBEsol": 2.45, "RPBE": 2.07}}}], "result": {"in the perfect crystal": {"migration_barrier_eV": {"r²SCAN": 3.8, "PBEsol": 3.64, "RPBE": 3.29}}, "along [1-10]": {"migration_barrier_eV": {"r²SCAN": 2.47, "PBEsol": 2.45, "RPBE": 2.07}}, "along [11-2]": {"migration_barrier_eV": {"r²SCAN": 2.47, "PBEsol": 2.45, "RPBE": 2.07}}, "segregation_energy_eV_negative_if_bound": {"r²SCAN": -1.68, "PBEsol": -1.83, "RPBE": -1.52}, "easiest_top_over_the_lowest_state_in_the_perfect_crystal_eV": {"r²SCAN": 0.79, "PBEsol": 0.62, "RPBE": 0.55}, "easiest_direction_less_the_perfect_crystal_eV": {"r²SCAN": -1.33, "PBEsol": -1.19, "RPBE": -1.22}, "agreement": "The methods agree on the sign. In r²SCAN, PBEsol and RPBE the migration barrier is lower along the boundary. They span 0.14 eV, or 11% of the largest.", "with_the_segregation_energy_counted": {"about": "That difference plus the segregation energy is the change in the activation energy of the flux that this defect carries, while it's dilute and in equilibrium with the perfect crystal. A strongly bound one soon fills its sites, and then gains less. Another defect may carry more.", "easiest_direction_less_the_perfect_crystal_eV": {"r²SCAN": -3.01, "PBEsol": -3.02, "RPBE": -2.74}, "agreement": "The methods agree on the sign. In r²SCAN, PBEsol and RPBE that flux has a lower activation energy along the boundary. They span 0.28 eV, or 9% of the largest."}, "log10_rates": {"about": "The common logarithm of (kT/h) exp(−E/kT), per second, with that migration barrier as E. The prefactor is assumed, and entropies and correlation are left out, so it may be off by a few powers of ten. It's for a defect that is already there.", "at_100_C": {"easiest direction": {"r²SCAN": -20.5, "PBEsol": -20.2, "RPBE": -15.1, "spread": 5.4}, "perfect crystal": {"r²SCAN": -38.4, "PBEsol": -36.3, "RPBE": -31.5, "spread": 6.9}}, "at_400_C": {"easiest direction": {"r²SCAN": -5.3, "PBEsol": -5.2, "RPBE": -2.4, "spread": 2.9}, "perfect crystal": {"r²SCAN": -15.3, "PBEsol": -14.1, "RPBE": -11.5, "spread": 3.8}}}}, "structures": {"of": "Ta in place of Rh, with one Rh vacancy, at the boundary, relaxed in r²SCAN", "cell_A": [[8.4246, 0.0, 0.0], [4.2123, 7.2959, 0.0], [0.0, 0.0, 24.8671]], "boundary_at_z_A": 12.43, "symbols": "Al Al Al Al Al Al Al Al Rh Rh Rh Rh Rh Rh Rh Rh Rh Rh Rh Rh Al Al Al Al Al Al Al Al Al Al Al Al Al Al Al Al Al Al Al Al Al Al Al Al Al Al Al Al Al Al Al Al Al Al Al Al Al Al Al Al Al Al Al Al Al Al Al Al Rh Rh Rh Rh Rh Rh Rh Rh Rh Rh Rh Rh Rh Rh Rh Rh Rh Rh Rh Rh Rh Rh Rh Rh Rh Rh Rh Rh Rh Rh Rh Rh Rh Rh Rh Rh Rh Rh Rh Rh Rh Rh Ta", "lowest_form_A": [[0.0, 0.0, 1.22], [0.0, 0.0, 23.64], [2.11, 3.65, 1.22], [2.11, 3.65, 23.64], [4.21, 0.0, 1.22], [4.21, 0.0, 23.64], [6.32, 3.65, 1.22], [6.32, 3.65, 23.64], [2.11, 1.22, 0.0], [4.21, 2.43, 1.93], [4.21, 2.43, 22.93], [4.21, 4.86, 0.0], [6.32, 6.08, 1.93], [6.32, 6.08, 22.93], [6.32, 1.22, 0.0], [8.43, 2.43, 1.93], [8.43, 2.43, 22.93], [8.43, 4.86, 0.0], [10.53, 6.08, 1.93], [10.53, 6.08, 22.93], [2.11, 1.21, 2.72], [4.22, 2.43, 4.49], [0.02, -0.01, 6.24], [2.12, 1.21, 8.03], [4.26, 2.4, 9.72], [-0.09, -0.65, 11.15], [-0.04, 0.07, 13.54], [4.18, 2.45, 15.13], [2.08, 1.22, 16.9], [-0.01, 0.0, 18.62], [4.2, 2.44, 20.38], [2.1, 1.22, 22.15], [4.22, 4.86, 2.72], [6.32, 6.07, 4.49], [2.12, 3.63, 6.24], [4.23, 4.85, 8.06], [6.36, 6.05, 9.72], [2.62, 4.04, 11.15], [2.02, 3.64, 13.54], [6.28, 6.09, 15.13], [4.19, 4.87, 16.88], [2.09, 3.65, 18.62], [6.31, 6.08, 20.38], [4.21, 4.87, 22.15], [6.32, 1.21, 2.72], [8.43, 2.42, 4.48], [4.22, -0.01, 6.23], [6.35, 1.21, 7.97], [8.42, 2.43, 9.68], [4.37, -0.1, 11.19], [4.19, 0.01, 13.64], [8.4, 2.44, 15.14], [6.3, 1.22, 16.9], [4.2, 0.01, 18.64], [8.42, 2.44, 20.38], [6.32, 1.22, 22.15], [8.43, 4.86, 2.72], [10.54, 6.07, 4.48], [6.33, 3.64, 6.23], [8.44, 4.84, 7.97], [10.5, 6.09, 9.6], [6.22, 3.7, 11.18], [6.3, 3.65, 13.65], [10.52, 6.08, 15.13], [8.41, 4.87, 16.9], [6.3, 3.65, 18.64], [10.52, 6.08, 20.38], [8.42, 4.87, 22.15], [0.01, -0.0, 3.69], [2.12, 1.2, 5.37], [4.22, 2.43, 7.1], [0.05, 0.01, 8.81], [4.2, 2.37, 12.41], [2.09, 1.22, 14.28], [-0.01, 0.01, 16.05], [4.2, 2.44, 17.77], [2.09, 1.22, 19.49], [-0.01, 0.0, 21.18], [2.11, 3.64, 3.69], [4.22, 4.86, 5.38], [6.33, 6.07, 7.1], [2.12, 3.59, 8.82], [6.36, 6.11, 12.41], [4.19, 4.87, 14.29], [2.09, 3.65, 16.05], [6.3, 6.08, 17.77], [4.2, 4.87, 19.49], [2.1, 3.65, 21.18], [4.22, -0.0, 3.68], [6.32, 1.2, 5.37], [8.45, 2.42, 7.06], [4.21, 0.0, 8.78], [6.39, 1.2, 10.55], [8.41, 2.44, 12.42], [6.28, 1.24, 14.36], [4.18, 0.01, 16.09], [8.41, 2.44, 17.77], [6.31, 1.22, 19.49], [4.21, 0.0, 21.18], [6.32, 3.64, 3.68], [8.44, 4.86, 5.37], [10.55, 6.06, 7.08], [6.34, 3.63, 8.76], [8.47, 4.8, 10.55], [10.51, 6.09, 12.49], [8.38, 4.88, 14.36], [6.29, 3.66, 16.1], [10.52, 6.08, 17.76], [8.41, 4.87, 19.49], [6.31, 3.65, 21.18], [1.99, 1.28, 11.31]], "top_of_the_easiest_route_A": [[0.0, 0.0, 1.22], [0.0, 0.0, 23.64], [2.11, 3.65, 1.22], [2.11, 3.65, 23.64], [4.21, 0.0, 1.22], [4.21, 0.0, 23.64], [6.32, 3.65, 1.22], [6.32, 3.65, 23.64], [2.11, 1.22, 0.0], [4.21, 2.43, 1.93], [4.21, 2.43, 22.93], [4.21, 4.86, 0.0], [6.32, 6.08, 1.93], [6.32, 6.08, 22.93], [6.32, 1.22, 0.0], [8.43, 2.43, 1.93], [8.43, 2.43, 22.93], [8.43, 4.86, 0.0], [10.53, 6.08, 1.93], [10.53, 6.08, 22.93], [2.1, 1.21, 2.71], [4.2, 2.41, 4.46], [-0.02, -0.03, 6.2], [2.1, 1.15, 8.02], [4.31, 2.38, 9.58], [0.43, 0.23, 11.14], [0.05, 0.07, 13.62], [4.27, 2.49, 15.22], [2.13, 1.26, 16.94], [0.02, 0.03, 18.67], [4.22, 2.45, 20.41], [2.11, 1.22, 22.17], [4.21, 4.86, 2.7], [6.3, 6.06, 4.46], [2.09, 3.61, 6.16], [4.18, 4.81, 7.98], [6.22, 6.0, 9.63], [9.17, 5.39, 12.33], [2.23, 3.72, 13.76], [6.35, 6.15, 15.21], [4.25, 4.9, 16.97], [2.13, 3.68, 18.69], [6.33, 6.1, 20.41], [4.22, 4.87, 22.17], [6.31, 1.21, 2.7], [8.41, 2.41, 4.46], [4.2, -0.03, 6.2], [6.3, 1.14, 7.95], [8.35, 2.37, 9.6], [3.73, 0.31, 11.1], [4.22, 0.2, 13.68], [8.45, 2.48, 15.2], [6.35, 1.26, 16.96], [4.23, 0.03, 18.68], [8.44, 2.45, 20.41], [6.32, 1.22, 22.17], [8.42, 4.86, 2.69], [10.52, 6.06, 4.46], [6.3, 3.61, 6.17], [8.41, 4.82, 7.82], [10.57, 5.98, 9.74], [6.22, 3.63, 11.14], [6.38, 3.67, 13.68], [10.58, 6.13, 15.12], [8.45, 4.9, 17.02], [6.34, 3.68, 18.69], [10.54, 6.1, 20.4], [8.43, 4.87, 22.18], [-0.01, -0.02, 3.66], [2.1, 1.18, 5.34], [4.17, 2.38, 7.03], [-0.02, -0.05, 8.72], [4.32, 2.44, 12.38], [2.12, 1.3, 14.37], [0.04, 0.05, 16.13], [4.23, 2.46, 17.84], [2.12, 1.24, 19.54], [0.01, 0.01, 21.2], [2.1, 3.63, 3.65], [4.21, 4.83, 5.33], [6.29, 6.05, 7.04], [2.08, 3.58, 8.7], [11.54, 5.6, 12.1], [6.5, 6.09, 12.46], [4.34, 4.89, 14.47], [2.13, 3.7, 16.17], [6.34, 6.13, 17.84], [4.23, 4.89, 19.54], [2.12, 3.66, 21.21], [4.21, -0.02, 3.66], [6.3, 1.19, 5.34], [8.42, 2.39, 7.0], [4.22, -0.08, 8.73], [6.38, 1.07, 10.58], [8.5, 2.59, 12.38], [6.37, 1.26, 14.46], [4.24, 0.05, 16.15], [8.45, 2.46, 17.84], [6.33, 1.24, 19.54], [4.22, 0.01, 21.2], [6.31, 3.63, 3.66], [8.4, 4.84, 5.3], [10.53, 6.03, 7.02], [6.27, 3.57, 8.65], [8.29, 4.77, 10.27], [8.42, 4.92, 14.54], [6.35, 3.69, 16.19], [10.56, 6.12, 17.82], [8.44, 4.89, 19.55], [6.33, 3.66, 21.21], [2.25, 3.36, 11.17]]}, "notes_on_the_results": {"doubts": ["For Ta in place of Rh, with one Rh vacancy, at the boundary: its route along [1-10] passes a form with an atom on another element's site, and such routes weren't sought systematically.", "For Ta in place of Rh, with one Rh vacancy, at the boundary: its route along [11-2] passes a form with an atom on another element's site, and such routes weren't sought systematically.", "For Ta in place of Rh, with one Rh vacancy, in the perfect crystal: the final single point at its lowest form is magnetic, which lowers it by 0.10 eV in r²SCAN, and it wasn't relaxed in that state."]}, "run_times": ["search for forms and paths on the learned potential PET-MAD, 2 runs (111 atoms): 31 to 995 s each on 16 vCPUs (AMD EPYC, AMD EPYC 9755).", "force constants on the learned potential PET-MAD, from which DFT's optimiser starts, 7 runs (111 atoms): 27 to 136 s each on 8 vCPUs (AMD EPYC, AMD EPYC 9755, Intel Xeon).", "r²SCAN relaxations of forms, paths and saddles in the DFT code, 10 runs (111 atoms): 9 to 71 s each on one H100.", "search for forms and paths on the learned potential PET-MAD, 14 runs (111 to 127 atoms): 2 to 646 s each on 8 vCPUs (AMD EPYC, AMD EPYC 9755, Intel Xeon).", "r²SCAN single point, with a search for lower electronic states, in the DFT code, 6 runs (111 to 112 atoms): 704 to 1,154 s each on 8 vCPUs (AMD EPYC 9755, Intel Xeon).", "PBEsol stresses of the perfect crystal, for its lattice, in the DFT code (2 atoms): 10 s on 16 vCPUs (AMD EPYC).", "PBEsol single point, with a search for lower electronic states, in the DFT code, 3 runs (111 to 112 atoms): 283 to 347 s each on 8 vCPUs (AMD EPYC 9755, Intel Xeon).", "RPBE stresses of the perfect crystal, for its lattice, in the DFT code (2 atoms): 8 s on 16 vCPUs (AMD EPYC).", "RPBE single point, with a search for lower electronic states, in the DFT code, 3 runs (111 to 112 atoms): 334 to 398 s each on 8 vCPUs (AMD EPYC, AMD EPYC 9755).", "r²SCAN relaxations of forms, paths and saddles in the DFT code, 5 runs (127 atoms): 378 to 986 s each on 8 vCPUs (AMD EPYC 9755).", "r²SCAN single point, with a search for lower electronic states, in the DFT code, 7 runs (127 to 432 atoms): 28 to 126 s each on one H100.", "PBEsol single point, with a search for lower electronic states, in the DFT code, 2 runs (127 atoms): 20 to 23 s each on one H100.", "RPBE single point, with a search for lower electronic states, in the DFT code, 2 runs (127 atoms): 29 to 36 s each on one H100.", "r²SCAN single point, with a search for lower electronic states, in the DFT code (128 atoms): 207 s on 16 vCPUs (AMD EPYC).", "PBEsol single point, with a search for lower electronic states, in the DFT code (128 atoms): 87 s on 16 vCPUs (AMD EPYC).", "RPBE single point, with a search for lower electronic states, in the DFT code (128 atoms): 80 s on 16 vCPUs (AMD EPYC).", "r²SCAN relaxation (127 atoms): 485 s on 8 vCPUs (AMD EPYC 9755).", "r²SCAN relaxation (431 atoms): 29 s on one H100."]}